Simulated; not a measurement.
{"formula": "MnS", "space_group": "F-43m", "property": "the optical frequencies, with the atoms that move in each", "method": {"name": "lattice dynamics at Γ, starting from the crystal as relaxed in vdW-DF2", "program": "VASP 6.6.1", "run_in": "vdW-DF2", "as_run": ["VASP calculated the vibrations at Γ from displacements in vdW-DF2, for the relaxed crystal, in its magnetic order and averaged over that order's domains."], "in_general": "The harmonic frequencies at the zone centre of the primitive cell are calculated in the ground state's own method and magnetic order, for a metal or an insulator. They leave out the longitudinal shift, anharmonicity and the rest of the zone, so they can't show that a crystal is stable. Against 15 or more crystals' measurements, r²SCAN's and HSE06's highest frequency was typically 2 or 3% off, more if soft. Our DFT code gives the force constants, or VASP the forces on displaced atoms, from which our own scripts take them. The scripts impose the crystal's symmetry and the acoustic sum rule, and find the modes."}, "notes": ["VASP calculated the vibrations at Γ from displacements in vdW-DF2, for the relaxed crystal, in its magnetic order and averaged over that order's domains."], "values": {"lowest_optical_vibration_at_Γ_in_cm⁻¹": 260, "highest_vibration_at_Γ_without_the_longitudinal_shift_in_cm⁻¹": 260}, "structure": {"cell": {"a": 5.612}, "sites": [["Mn", "4a", 0, 0, 0], ["S", "4c", 0.25, 0.25, 0.25]], "relaxed_in": "vdW-DF2", "starting_structure": "a measured one from the Crystallography Open Database"}, "notes_on_the_results": {"notes": ["Optical vibrations at Γ in cm⁻¹: 260 (×3). Its kinetic energy is 63% S and 37% Mn. In a polar crystal these are the transverse frequencies.", "Each element's frequency in cm⁻¹, if one of its atoms moved in every primitive cell, all in step, with the other atoms held, as a root mean square over sites and directions: Mn 158 and S 207. That leaves out the forces between an atom and its own copies, the nearest 4.0 Å away, so an atom that moved alone could be far faster. The root mean square of all the frequencies at Γ, with the three acoustic ones as zero, is 184 cm⁻¹."]}, "run_times": {"this_calculation": ["VASP, vdW-DF2 forces in one displaced cell for Γ phonons, 4 runs (8 atoms, 147 k-points, spin-polarised): 3.6 to 5.7 min each on 16 vCPUs, summing to 19 min."]}}